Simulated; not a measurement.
{"formula": "AgCuAl2Te4", "space_group": "I-42m", "property": "lattice thermal conductivity", "of": {"temperature_K": 600}, "method": {"name": "the phonons' Boltzmann equation with three-phonon, four-phonon and isotope scattering, and wave-like tunnelling between branches, on forces from r²SCAN+rVV10", "program": "The DFT code, phono3py 4.13 and FourPhonon 1.3, with our own scripts for the force constants", "known_error": "In our tests near 300 K, some in PBEsol, crystals that were too anharmonic for this method or had imaginary modes came out at 0.3 to 4 times the measured value."}, "notes": ["Ag and Cu are ordered here on sites with like surroundings, over which a real sample may mix them at random. The conductivity is the ordered model's. Scattering by disorder is left out, so the disordered alloy's may be several times lower, above all where it mixes unlike masses.", "Wavevectors q are in the reciprocal axes of the conventional cell.", "The values leave out spin–orbit coupling.", "The remaining notes are on the crystal's structure and ground state.", "r²SCAN+rVV10 puts Cu's and Ag's filled d levels too high, so such a compound's gap is typically 0.6 to 1.1 eV too narrow, and can close.", "With spin–orbit coupling a gap in r²SCAN+rVV10 is usually too narrow, so it needn't be nearer the real one than the gap without."], "caution": "Some of these results are doubtful; see the notes after them.", "structure": {"cell": {"a": 6.072, "c": 12.382}, "sites": [["Ag", "2a", 0, 0, 0], ["Cu", "2b", 0, 0, 0.5], ["Al", "4d", 0, 0.5, 0.25], ["Te", "8i", 0.2368, 0.2368, 0.3747]], "relaxed_in": "r²SCAN+rVV10", "starting_structure": "a calculated one from the Alexandria database"}, "values": {"conductivity_W_per_m_K": null}, "ground_state": {"method": "r²SCAN+rVV10", "program": "dft", "energy_above_hull_meV_per_atom": 22, "magnetic_order": "none"}, "notes_on_the_results": {"notes": ["The conductivity isn't settled, since in displacements as large as thermal motion's at 600 K the cubic forces are 30.7% of the harmonic ones, and we trust force constants of the lattice at rest only up to 30%. Its phonons' widths are on average 5.1% of their frequencies. The fitted force constants give no imaginary phonon.", "The solution itself came to 1.70 W/(m K), as a mean over directions. That and the figures below may be far off, and count as no values. In our tests, crystals that were too anharmonic mostly came out at 0.4 to 0.9 times their measured conductivities, but CuI at 4 times. The force constants were fitted to the forces in 140 randomly displaced supercells, with Born charges found by perturbation theory with r²SCAN.", "By direction, the solution came to 1.87 W/(m K) in the plane of a and b, and 1.36 along c.", "The heat capacity is 1.43 MJ/(m³ K). In displacements as large as classical thermal motion's, the cubic forces are 31% of the harmonic ones. The strongest bonds set that figure, which says little of a loosely held atom. Over all the modes, most of which carry little heat, the phonons' widths are on average 5.1% of their frequencies, and would be 2.1% without four-phonon scattering. Four-phonon collisions make 33% of the scattering of those that carry the heat.", "Half of the heat is carried by phonons below 28 cm⁻¹, and nine tenths below 96, in a spectrum that reaches 354 and whose widest gap runs from 180 to 271. Half is carried by free paths of over 27 nm, in modes that hold 0.73% of the heat capacity. Half is carried by phonons that are faster than 1.7 km/s, and half by those that live longer than 14 ps. These medians follow whichever modes still carry the heat, so more scattering can raise them.", "By frequency, in steps of 20 cm⁻¹ from zero, the shares of the heat are 36, 27, 10, 11, 7, 3 and 1%, with 4% above 140. By branch, counted from the lowest at each wavevector, the first 6 carry 26, 24, 15, 3, 4 and 4%, and the other 18 together 25%.", "These are the 8 modes with the largest shares of the heat on this mesh of 1,210 wavevectors, each with its number of equivalent wavevectors, its frequency, speed and lifetime, and their joint share: branch 3 at q = (1/11, 0, 0), ×4, 18 cm⁻¹, 3.6 km/s, 51 ps, 4.5%; branch 1 at q = (1/11, 0, 1/5), ×8, 11 cm⁻¹, 1.5 km/s, 150 ps, 4.3%; branch 1 at q = (1/11, 0, 0), ×4, 11 cm⁻¹, 2.2 km/s, 110 ps, 3.9%; branch 2 at q = (1/11, 0, 0), ×4, 12 cm⁻¹, 2.1 km/s, 110 ps, 3.4%; branch 3 at q = (1/11, 0, 1/5), ×8, 28 cm⁻¹, 3.5 km/s, 19 ps, 2.9%; branch 2 at q = (1/11, 0, 1/5), ×8, 17 cm⁻¹, 2.1 km/s, 48 ps, 2.6%; branch 3 at q = (0, 0, 1/5), ×2, 20 cm⁻¹, 3.6 km/s, 50 ps, 2.4%; branch 1 at q = (1/11, 1/11, 1/5), ×8, 15 cm⁻¹, 1.6 km/s, 77 ps, 2.2%. The modes nearest Γ also stand for the longer waves that the mesh misses, so their shares, and those of the lowest frequencies, depend on the mesh. The four-phonon rates are sampled at random, so the lifetime and share of a mode that is scattered mostly that way can be far off.", "It would be 52% higher without four-phonon scattering, the same with one isotope of each element, and 1% lower by relaxation times, which treat every collision as resisting the flow. Tunnelling between modes gives 7% of it, or 0.13 W/(m K), which is left out of the shares of the heat above. Our own correction for the longest sound waves, which phono3py's mesh samples poorly, gives 13% of the conductivity. In grains of 100 nm, whose walls scatter every phonon, it is 1.17 W/(m K), or 69% as much. Of the heat in those grains, tunnelling aside, half is carried below 46 cm⁻¹ and nine tenths below 113, and the lowest three branches carry 50%. With the bulk crystal's tunnelling, the conductivity within such a grain is 1.34 W/(m K) along a, 1.34 along b and 0.85 along c. Tunnelling isn't calculated again for the mean values without four-phonon scattering, with one isotope of each element and in grains, but is held at 0.13 W/(m K).", "By the fitted force constants, the lowest optical mode at Γ is 46 cm⁻¹, moving the atoms mostly perpendicular to c, with 59% of its kinetic energy on Te and 30% on Ag; and the lowest mode of the waves that double the cell, at q = (1/2, 1/2, 0), is 28 cm⁻¹, moving the atoms mostly perpendicular to c, with 50% of its kinetic energy on Te, 38% on Ag and 12% on Cu. Under 40 cm⁻¹ the fit can be off by tens of cm⁻¹, and can hide a weak instability.", "At 600 K its phonons are strongly damped. Heat then also shifts their frequencies, which is left out, and can change the value by a third or more.", "A separate calculation of its harmonic spectrum, by frozen waves, found no imaginary mode at its own wavevectors."]}, "run_times": {"this_property": ["Drawing of randomly displaced supercells: 1 s on 4 vCPUs (AMD EPYC).", "r²SCAN+rVV10 single point, 128 runs: from 9 s (32 atoms, 2×2×2 k-mesh) to 24 s (40 atoms, 12 k-points) on 16 vCPUs (AMD EPYC), summing to 30 min.", "r²SCAN+rVV10 single point, 16 runs (24 atoms, 9 k-points): 20 to 26 s each on 4 vCPUs (AMD EPYC), summing to 5.8 min.", "r²SCAN DFPT permittivity and Born charges with their ground state (8 atoms, 5×5×5 k-mesh, 9×9×9 k-mesh for the density and further k-points of its own for the field's response): 2.3 min on 16 vCPUs (AMD EPYC).", "phono3py and FourPhonon, phonon Boltzmann transport with three-phonon scattering and randomly sampled four-phonon processes, after a fit of force constants to given forces (8 atoms, 1,210 three-phonon q-points): 2.4 min on 16 vCPUs (Intel Xeon).", "Together these used 9.6 vCPU-hours."]}}